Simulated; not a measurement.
{"formula": "HfTa3Fe8", "space_group": "R3m", "property": "magnetocrystalline anisotropy and orbital moments", "method": {"name": "r²SCAN with spin–orbit coupling, in the projected form, by second variation, summed by tetrahedra, without the spins' canting", "program": "dft", "known_error": "On 20 ferromagnetic metals in our tests, given their measured structures and orders, it had the measured easy direction for 16 and the anisotropy constant within a factor of two for 10, but another order can reverse its sign. r²SCAN has no unique form for spins that can tilt. On 60 random magnets with small cells, in the DFT code but with smearing, older PAW data and coarser k-meshes, the spin–orbit part in its multicollinear form, which we trust less, differed from the projected form's by a median of 21%, and had the other sign for 6."}, "notes": ["With so heavy an element, second variation can be a third off a self-consistent result.", "The anisotropy is for 0 K, and includes the dipolar energy. We haven't tested the orbital moments against measurements.", "An element's sites are numbered as they come in the structure.", "The remaining notes are on the crystal's structure and ground state.", "r²SCAN puts the magnetic metals Cr, Fe and Co too low in energy beside many of their compounds, so one that has been made can seem unstable, most of all where that element is among its competing phases.", "r²SCAN can give a metal moments that are too large, or that the real one lacks, and can choose the wrong order."], "structure": {"cell": {"a": 4.875, "c": 23.903}, "sites": [["Hf", "3a", 0, 0, 0], ["Ta", "3a", 0, 0, 0.1265], ["Ta", "3a", 0, 0, 0.4988], ["Ta", "3a", 0, 0, 0.6226], ["Fe", "3a", 0, 0, 0.3118], ["Fe", "3a", 0, 0, 0.8123], ["Fe", "9b", 0.1668, 0.8332, 0.3959], ["Fe", "9b", 0.1667, 0.8333, 0.895]], "relaxed_in": "r²SCAN", "starting_structure": "a guess, made by putting other elements into another crystal's structure, and relaxing or resizing it with learned potentials"}, "values": {"anisotropy_constant_MJ_per_m3": -2.25, "anisotropy_energy_meV_per_magnetic_atom": -0.29, "easy_plane_at_right_angles_to": "c", "direction_is_clear_of_the_k_point_error": true, "field_that_turns_it_out_of_the_plane_T": 5.0, "spin_magnetisation_T": 1.12, "orbital_moments_μB": {"spins along c": {"Hf": -0.035, "Ta1": 0.021, "Ta2": 0.017, "Ta3": -0.021, "Fe1": 0.078, "Fe2": 0.089, "Fe3": 0.047, "Fe4": 0.051}, "spins along a": {"Hf": -0.037, "Ta1": 0.001, "Ta2": 0.012, "Ta3": -0.004, "Fe1": 0.046, "Fe2": 0.043, "Fe3": 0.061, "Fe4": 0.063}}}, "ground_state": {"method": "r²SCAN", "program": "dft", "energy_above_hull_meV_per_atom": 10, "magnetic_order": "ferrimagnetic"}, "notes_on_the_results": {"notes": ["Spin–orbit coupling is added to the collinear state by second variation. In r²SCAN the spin moments within atomic spheres are Hf −0.42, Ta1 −0.34, Ta2 −0.26, Ta3 −0.55, Fe1 2.37, Fe2 2.42, Fe3 2.40, Fe4 2.39 μB. The magnetic atoms are taken to be those of Fe1, Fe2, Fe3 and Fe4.", "The spins lie in the plane at right angles to c. Along c they cost 0.288 meV per magnetic atom more, so K = −2.25 MJ/m³, to within about 0.22 from the k-points and how they are summed.", "In meV per magnetic atom, the energy along a less that along c is made of −0.231 from spin–orbit coupling in second variation with smearing, −0.057 from removing the smearing and +0.000 from the dipolar fields between the atoms (without a sample's shape). Half the change in each element's spin–orbit energy is Hf +0.002, Ta −0.178, Fe −0.024. That splits what two elements cause together equally between them, and would add up to the first part if second order were exact.", "Orbital moments are means over a site's atoms, projected on orthogonalised (Löwdin) atomic orbitals, in second variation, and positive where parallel to the atom's spin.", "As a magnet it has no easy axis, and so no magnetic hardness.", "The dipolar part is summed over the spin density of the run without spin–orbit coupling. It leaves out each atom's field on itself, taking an atom to be all the points that lie nearest to it.", "In its projected form, r²SCAN sees the spin density only along the direction that is being tested, so a tilt of the spins away from that direction has no exchange field. Symmetry lets the spins cant when they lie along some of these directions. The projected form leaves out the energy of that canting, which can exceed the whole anisotropy, and reverse its sign.", "The finest k-mesh has 6,912 points. The directions' energies are summed on it by tetrahedra, which have no smearing but converge more slowly with the k-mesh. The density, the spin and orbital moments and the elements' shares have a Gaussian smearing of 0.1 eV. The PAW data and the cutoff, of 561 eV, are the defaults of the DFT code."]}, "run_times": {"this_property": ["r²SCAN single point (12 atoms, 256 k-points, spin-polarised): 63 s on 8 vCPUs (Intel Xeon).", "NumPy and SciPy, dipolar sum over the spin density: 5 s on 8 vCPUs (Intel Xeon).", "r²SCAN single point with force-theorem magnetic anisotropy, continued from the converged state, 2 runs (12 atoms, 256 k-points, spin-polarised): 6.7 min (2,048-point k-mesh for the non-self-consistent bands) and 15 min (6,912-point k-mesh for the non-self-consistent bands) on 8 vCPUs (Intel Xeon).", "Together these used 3.0 vCPU-hours."]}}